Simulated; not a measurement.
{"formula": "Ba2GaSbS5", "space_group": "Pnma", "property": "electric field gradients and quadrupole couplings", "method": {"name": "r²SCAN+rVV10", "program": "dft", "known_error": "In our tests on 74 crystals, 83 quadrupole couplings of various elements lay typically 10% from the measured ones, and within 25% four times in five, though small ones can be far off."}, "notes": ["The gradients are for atoms at rest. Vzz is the tensor's principal value of largest size. A coupling is the size of eQVzz/h, for the isotope's tabulated quadrupole moment Q (Stone, IAEA, INDC(NDS)-0833, 2021). A site's number counts its element's sites in the structure's order.", "Spin–orbit coupling is left out, which can move the gradients at and beside Sb. In our tests it moved some heavy elements' by next to nothing, and Bi's in Bi₂Se₃ by over half.", "The remaining notes are on the crystal's structure and ground state.", "The gap in r²SCAN+rVV10 is typically 20 to 30% too narrow, by our tests."], "caution": "Some of these results are doubtful; see the notes after them.", "structure": {"cell": {"a": 12.157, "b": 8.868, "c": 8.952}, "sites": [["Ba", "8d", 0.177, 0.0069, 0.1202], ["Ga", "4c", 0.4055, 0.25, 0.3286], ["Sb", "4c", 0.4772, 0.25, 0.9734], ["S", "4c", 0.008, 0.25, 0.967], ["S", "4c", 0.2254, 0.25, 0.3826], ["S", "4c", 0.2888, 0.25, 0.8808], ["S", "8d", 0.0543, 0.5509, 0.6727]], "relaxed_in": "r²SCAN+rVV10", "starting_structure": "a calculated one from the Materials Project"}, "values": {"sites": {"Ba": {"Vzz_1e21_V_per_m2": 2.15, "asymmetry": 0.99, "isotope": "137Ba", "quadrupole_coupling_size_MHz": 12.3, "highest_NQR_line_MHz": 7.05}, "Ga": {"Vzz_1e21_V_per_m2": 4.93, "asymmetry": 0.93, "isotope": "69Ga", "quadrupole_coupling_size_MHz": 20.4, "highest_NQR_line_MHz": 11.6}, "Sb": {"Vzz_1e21_V_per_m2": -24.4, "asymmetry": 0.49, "Vzz_axis": "at 37° to its shortest bond (to S)", "isotope": "121Sb", "quadrupole_coupling_size_MHz": 320, "highest_NQR_line_MHz": 92.2}, "S1": {"Vzz_1e21_V_per_m2": 8.82, "asymmetry": 0.09, "isotope": "33S", "quadrupole_coupling_size_MHz": 14.8, "highest_NQR_line_MHz": 7.41}, "S2": {"Vzz_1e21_V_per_m2": 8.73, "asymmetry": 0.02, "isotope": "33S", "quadrupole_coupling_size_MHz": 14.6, "highest_NQR_line_MHz": 7.32}, "S3": {"Vzz_1e21_V_per_m2": 12.2, "asymmetry": 0.06, "isotope": "33S", "quadrupole_coupling_size_MHz": 20.6, "highest_NQR_line_MHz": 10.3}, "S4": {"Vzz_1e21_V_per_m2": -10.5, "asymmetry": 0.39, "isotope": "33S", "quadrupole_coupling_size_MHz": 17.6, "highest_NQR_line_MHz": 9.03}}}, "ground_state": {"method": "r²SCAN+rVV10", "program": "dft", "energy_above_hull_meV_per_atom": 0, "magnetic_order": "none"}, "notes_on_the_results": {"notes": ["By Löwdin's projections, Sb's p orbital along the axis of Vzz holds 0.92 electrons, and the two across it 0.72 each on average. These counts move charge from anions to cations, so they compare only between sites with like neighbours, and to about 0.03 electron. In our tests such counts followed large changes of a gradient, but not always those of about 10%.", "Where the asymmetry is near 1, Vzz's sign and axis say little."]}, "run_times": {"this_property": ["r²SCAN+rVV10 single point with electric field gradients (36 atoms, 36 k-points): 25 s on 16 vCPUs (AMD EPYC).", "r²SCAN+rVV10 single point (36 atoms, 36 k-points): 33 s on 16 vCPUs (AMD EPYC).", "Together these used 15 vCPU-minutes."]}}